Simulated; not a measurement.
{"material": "monolayer ZrS₂ on 1T-TaSe₂", "family": "contacts to monolayer semiconductors", "design": {"channel": "ZrS2", "contact": "1T-TaSe2", "face": null}, "system": "monolayer ZrS₂ on 1T-TaSe₂", "channel": "ZrS₂", "contact": "1T-TaSe₂", "contact_structure": "1T", "contact_face": "(0001)", "method": "One unstrained sheet on a slab of the contact, relaxed in r²SCAN+rVV10 by our DFT code, with 0.1 eV of Gaussian smearing, from a structure that the learned potential PET-MAD had chosen and relaxed. The Fermi level and the electrostatic potential are from r²SCAN+rVV10 single points in our DFT code. The work of separation is from r²SCAN+rVV10 single points on the whole and its two parts, in our DFT code. The free sheet's HSE06 band edges, from our DFT code, with corrections for spin–orbit coupling and the k-mesh from r²SCAN+rVV10 in VASP 6.6.1 (our patched build), are placed by the electrostatic potential at the sheet's innermost atoms. The values are the cells' weighted mean. The contact's top face has distorted and its underside hasn't, so the change in the vacuum level is counted from that top face, with the sheet removed and the contact's atoms left in place. That face's work function is from a single point on each bare slab, in r²SCAN+rVV10 in our DFT code, and wasn't checked against experiment.", "check_against_measurements": {"summary": "Against published spectra of 18 monolayers on clean conductors (such as those of Bruix et al.), hole barriers were 0.20 eV off (root mean square, and 0.64 at worst), and the change from one channel to another 0.13 eV off, while three monolayer transistors' electron barriers (Xing et al. and Liu et al.) were 0.16 to 0.63 eV under the calculated ones. The change from one contact to another is much less sure: in those spectra it was 0.23 eV off, no better than predicting no change (0.20), and in devices, mostly of thicker flakes that were calculated as one sheet, it was 0.34 eV off against 0.42, a gain that rests on one laboratory's series, with only 5 of 14 large calculated changes measured at half their size or more. One more measured contact gave no result, as its relaxation didn't settle. A later comparison, with one spectrum each of MoSSe, WSSe, PtTe₂, phosphorene, arsenene and PbI₂ (such as that of Sakano et al.), was worse: their hole barriers were 0.38 eV off (0.73 for phosphorene), and a change of channel 0.41 eV, against 0.73 for predicting none. Beyond those, only the dichalcogenides of Mo and W, PtSe₂, InSe and GaSe were compared. The other properties, the metallic compounds and most of the other contacts weren't.", "properties": {"electron barrier": {"bar": "missed, with an error of 0.23 eV in a change of contact in spectra, against 0.20 for predicting no change, though it met the bar in devices and, over all the spectra, for a change of channel", "least_change_taken_as_resolved": "0.45 eV"}, "hole barrier": {"bar": "missed, with an error of 0.23 eV in a change of contact in spectra, against 0.20 for predicting no change, though it met the bar in devices and, over all the spectra, for a change of channel", "least_change_taken_as_resolved": "0.45 eV"}}, "failed": {"a barrier's change between two contacts, against spectra": "an error in a change of 0.23 eV, against a bar of 0.40 and 0.20 for predicting no change, though it beat that against devices"}}, "limits": "This is an ideal, clean and static contact to an undoped sheet, unlike a metal that is evaporated straight onto one. The free sheet's edges are moved rigidly, which leaves out the contact's screening of the gap and the mixing of their states. Barriers read from transistors can be far lower. Only pure Fe, Co and Ni have spin, and no charge density wave is looked for, though a contact's free top layer can relax into one. The sheet can shift one thin slab's work function by up to about 0.3 eV.", "definitions": "The electron barrier is the sheet's conduction edge less the Fermi level, and the hole barrier the Fermi level less its valence edge. The spacing is between the two facing planes of atoms. The work of separation parts the two without letting either relax.", "free_sheet": {"structure": "1T", "lattice_A": [3.678, 3.678], "ionisation_energy_eV": 7.059, "electron_affinity_eV": 5.073}, "values": {"electron_barrier_eV": 0.287, "hole_barrier_eV": 1.699, "work_function_of_slab_underside_eV": 4.824, "work_function_of_bare_top_face_eV": 5.03, "vacuum_level_change_on_adding_sheet_eV": 0.314, "rigid_work_of_separation_J_per_m2": 0.251, "spacing_between_outer_planes_A": 3.335}, "cells": [{"contact_thickness": "2 layers", "contact_strains": [0.0036, 0.0036], "area_A2": 222.61, "weight": 1, "values": {"electron_barrier_eV": 0.287, "hole_barrier_eV": 1.699, "work_function_of_slab_underside_eV": 4.824, "work_function_of_bare_top_face_eV": 5.03, "vacuum_level_change_on_adding_sheet_eV": 0.314, "rigid_work_of_separation_J_per_m2": 0.251, "spacing_between_outer_planes_A": 3.335}, "largest_force_eV_per_A": 0.026, "structure_from_learned_potential": {"cell_A": [[-1.839, -15.927, 0.0], [12.873, -9.556, 0.0], [0.0, 0.0, 29.91]], "symbols": ["Zr", "S", "S", "Zr", "S", "S", "Zr", "S", "S", "Zr", "S", "S", "Zr", "S", "S", "Zr", "S", "S", "Zr", "S", "S", "Zr", "S", "S", "Zr", "S", "S", "Zr", "S", "S", "Zr", "S", "S", "Zr", "S", "S", "Zr", "S", "S", "Zr", "S", "S", "Zr", "S", "S", "Zr", "S", "S", "Zr", "S", "S", "Zr", "S", "S", "Zr", "S", "S", "Se", "Se", "Se", "Se", "Se", "Se", "Se", "Se", "Se", "Se", "Se", "Se", "Se", "Se", "Se", "Se", "Se", "Se", "Se", "Se", "Se", "Ta", "Ta", "Ta", "Ta", "Ta", "Ta", "Ta", "Ta", "Ta", "Ta", "Ta", "Ta", "Ta", "Ta", "Ta", "Ta", "Ta", "Ta", "Ta", "Ta", "Ta", "Se", "Se", "Se", "Se", "Se", "Se", "Se", "Se", "Se", "Se", "Se", "Se", "Se", "Se", "Se", "Se", "Se", "Se", "Se", "Se", "Se", "Se", "Se", "Se", "Se", "Se", "Se", "Se", "Se", "Se", "Se", "Se", "Se", "Se", "Se", "Se", "Se", "Se", "Se", "Se", "Se", "Se", "Ta", "Ta", "Ta", "Ta", "Ta", "Ta", "Ta", "Ta", "Ta", "Ta", "Ta", "Ta", "Ta", "Ta", "Ta", "Ta", "Ta", "Ta", "Ta", "Ta", "Ta", "Se", "Se", "Se", "Se", "Se", "Se", "Se", "Se", "Se", "Se", "Se", "Se", "Se", "Se", "Se", "Se", "Se", "Se", "Se", "Se", "Se"], "positions_A": [[2.199, -32.214, 21.436], [2.204, -30.082, 22.855], [4.042, -31.163, 19.972], [0.358, -29.035, 21.424], [0.368, -26.908, 22.858], [2.194, -27.969, 19.981], [-1.476, -25.851, 21.44], [-1.48, -23.728, 22.884], [0.35, -24.772, 19.985], [7.714, -35.402, 21.454], [7.71, -33.275, 22.879], [9.563, -34.334, 20.008], [5.874, -32.218, 21.441], [5.868, -30.082, 22.859], [7.716, -31.162, 20.004], [4.039, -29.033, 21.411], [4.038, -26.907, 22.845], [5.887, -27.967, 19.964], [2.198, -25.846, 21.418], [2.202, -23.737, 22.875], [4.035, -24.767, 19.973], [0.358, -22.664, 21.461], [0.362, -20.545, 22.91], [2.202, -21.595, 20.03], [-1.482, -19.478, 21.493], [-1.484, -17.338, 22.902], [0.353, -18.426, 20.034], [9.556, -32.216, 21.455], [9.535, -30.091, 22.892], [11.395, -31.139, 20.017], [7.714, -29.028, 21.434], [7.702, -26.904, 22.866], [9.576, -27.97, 20.006], [5.872, -25.848, 21.417], [5.882, -23.731, 22.867], [7.726, -24.789, 19.989], [4.04, -22.664, 21.454], [4.053, -20.538, 22.888], [5.877, -21.597, 19.991], [2.198, -19.476, 21.482], [2.208, -17.337, 22.892], [4.021, -18.414, 20.008], [0.36, -16.292, 21.466], [0.369, -14.153, 22.879], [2.191, -15.241, 19.988], [-1.48, -13.104, 21.454], [-1.476, -10.974, 22.878], [0.35, -12.045, 19.983], [9.553, -25.849, 21.452], [9.548, -23.716, 22.878], [11.401, -24.779, 20.018], [7.715, -22.662, 21.436], [7.712, -20.536, 22.873], [9.556, -21.592, 20.0], [5.876, -19.476, 21.438], [5.876, -17.346, 22.87], [7.72, -18.417, 19.992], [0.051, -0.046, 16.717], [0.317, -3.49, 16.849], [0.518, -6.921, 16.697], [3.378, -4.941, 16.818], [0.743, -10.516, 16.626], [3.607, -8.422, 16.635], [6.523, -6.448, 16.67], [1.012, -14.06, 16.684], [3.929, -12.018, 16.556], [6.818, -9.944, 16.602], [9.737, -7.996, 16.626], [1.3, -17.478, 16.834], [4.223, -15.568, 16.619], [7.192, -13.477, 16.62], [10.09, -11.504, 16.645], [4.449, -19.046, 16.653], [7.428, -16.992, 16.662], [10.351, -14.982, 16.695], [7.679, -20.496, 16.864], [10.44, -18.489, 16.753], [10.766, -21.961, 16.711], [1.221, -1.842, 15.069], [1.47, -4.968, 15.053], [1.406, -8.615, 15.094], [4.382, -6.376, 15.04], [1.766, -12.35, 15.057], [4.656, -10.045, 15.052], [7.736, -7.927, 15.071], [2.077, -15.901, 15.05], [5.225, -13.823, 15.102], [8.139, -11.474, 15.072], [11.024, -9.591, 15.059], [2.214, -19.096, 15.043], [5.488, -17.426, 15.107], [8.48, -15.239, 15.052], [11.441, -13.218, 15.054], [5.877, -20.621, 15.099], [8.45, -18.834, 15.06], [11.379, -16.785, 15.081], [8.776, -21.993, 15.04], [-1.43, -10.509, 15.064], [-1.149, -14.106, 15.084], [0.136, -15.796, 13.476], [2.265, -3.328, 13.233], [2.475, -6.819, 13.468], [5.463, -4.778, 13.493], [2.716, -10.347, 13.501], [5.651, -8.264, 13.519], [8.613, -6.332, 13.326], [3.082, -13.882, 13.53], [5.977, -11.822, 13.57], [8.882, -9.751, 13.45], [9.872, -23.751, 13.349], [3.378, -17.349, 13.466], [6.295, -15.395, 13.494], [9.19, -13.311, 13.534], [12.04, -11.353, 13.438], [6.522, -18.852, 13.312], [9.389, -16.892, 13.412], [-0.556, -5.348, 13.434], [9.63, -20.307, 13.29], [-0.403, -8.823, 13.345], [-0.159, -12.29, 13.459], [0.0, 0.0, 10.248], [0.263, -3.489, 10.248], [0.525, -6.977, 10.248], [3.415, -5.006, 10.248], [0.788, -10.466, 10.248], [3.678, -8.494, 10.248], [6.568, -6.522, 10.248], [1.051, -13.955, 10.248], [3.941, -11.983, 10.248], [6.831, -10.011, 10.248], [9.721, -8.039, 10.248], [1.314, -17.444, 10.248], [4.204, -15.472, 10.248], [7.094, -13.5, 10.248], [9.984, -11.528, 10.248], [4.466, -18.96, 10.248], [7.356, -16.988, 10.248], [10.246, -15.017, 10.248], [7.619, -20.477, 10.248], [10.509, -18.505, 10.248], [10.772, -21.994, 10.248], [1.138, -1.668, 8.625], [1.401, -5.157, 8.625], [1.664, -8.646, 8.625], [4.554, -6.674, 8.625], [1.927, -12.135, 8.625], [4.817, -10.163, 8.625], [7.706, -8.191, 8.625], [2.189, -15.623, 8.625], [5.079, -13.652, 8.625], [7.969, -11.68, 8.625], [10.859, -9.708, 8.625], [2.452, -19.112, 8.625], [5.342, -17.14, 8.625], [8.232, -15.168, 8.625], [11.122, -13.196, 8.625], [5.605, -20.629, 8.625], [8.495, -18.657, 8.625], [11.385, -16.685, 8.625], [8.757, -22.146, 8.625], [-1.226, -10.618, 8.625], [-0.963, -14.106, 8.625], [0.175, -15.775, 7.0], [2.277, -3.337, 7.0], [2.54, -6.826, 7.0], [5.43, -4.854, 7.0], [2.802, -10.314, 7.0], [5.692, -8.343, 7.0], [8.582, -6.371, 7.0], [3.065, -13.803, 7.0], [5.955, -11.831, 7.0], [8.845, -9.859, 7.0], [9.896, -23.814, 7.0], [3.328, -17.292, 7.0], [6.218, -15.32, 7.0], [9.108, -13.348, 7.0], [11.998, -11.376, 7.0], [6.48, -18.809, 7.0], [9.37, -16.837, 7.0], [-0.613, -5.309, 7.0], [9.633, -20.326, 7.0], [-0.35, -8.798, 7.0], [-0.088, -12.286, 7.0]]}, "structure_after_dft": {"cell_A": [[-1.839, -15.927, 0.0], [12.873, -9.556, 0.0], [0.0, 0.0, 29.91]], "symbols": ["Zr", "S", "S", "Zr", "S", "S", "Zr", "S", "S", "Zr", "S", "S", "Zr", "S", "S", "Zr", "S", "S", "Zr", "S", "S", "Zr", "S", "S", "Zr", "S", "S", "Zr", "S", "S", "Zr", "S", "S", "Zr", "S", "S", "Zr", "S", "S", "Zr", "S", "S", "Zr", "S", "S", "Zr", "S", "S", "Zr", "S", "S", "Zr", "S", "S", "Zr", "S", "S", "Se", "Se", "Se", "Se", "Se", "Se", "Se", "Se", "Se", "Se", "Se", "Se", "Se", "Se", "Se", "Se", "Se", "Se", "Se", "Se", "Se", "Ta", "Ta", "Ta", "Ta", "Ta", "Ta", "Ta", "Ta", "Ta", "Ta", "Ta", "Ta", "Ta", "Ta", "Ta", "Ta", "Ta", "Ta", "Ta", "Ta", "Ta", "Se", "Se", "Se", "Se", "Se", "Se", "Se", "Se", "Se", "Se", "Se", "Se", "Se", "Se", "Se", "Se", "Se", "Se", "Se", "Se", "Se", "Se", "Se", "Se", "Se", "Se", "Se", "Se", "Se", "Se", "Se", "Se", "Se", "Se", "Se", "Se", "Se", "Se", "Se", "Se", "Se", "Se", "Ta", "Ta", "Ta", "Ta", "Ta", "Ta", "Ta", "Ta", "Ta", "Ta", "Ta", "Ta", "Ta", "Ta", "Ta", "Ta", "Ta", "Ta", "Ta", "Ta", "Ta", "Se", "Se", "Se", "Se", "Se", "Se", "Se", "Se", "Se", "Se", "Se", "Se", "Se", "Se", "Se", "Se", "Se", "Se", "Se", "Se", "Se"], "positions_A": [[2.196, -32.223, 21.406], [2.205, -30.099, 22.838], [4.044, -31.172, 19.95], [0.355, -29.041, 21.408], [0.371, -26.928, 22.868], [2.189, -27.97, 19.97], [-1.476, -25.854, 21.46], [-1.475, -23.733, 22.904], [0.343, -24.783, 19.993], [7.714, -35.41, 21.48], [7.7, -33.274, 22.894], [9.56, -34.346, 20.036], [5.874, -32.224, 21.426], [5.863, -30.09, 22.847], [7.724, -31.176, 19.995], [4.037, -29.04, 21.387], [4.039, -26.926, 22.843], [5.887, -27.969, 19.954], [2.198, -25.851, 21.418], [2.201, -23.751, 22.888], [4.031, -24.772, 19.98], [0.36, -22.67, 21.462], [0.358, -20.547, 22.906], [2.201, -21.612, 20.032], [-1.482, -19.486, 21.47], [-1.484, -17.348, 22.885], [0.355, -18.436, 20.021], [9.558, -32.225, 21.464], [9.536, -30.091, 22.889], [11.394, -31.161, 20.019], [7.714, -29.038, 21.413], [7.705, -26.92, 22.86], [9.568, -27.98, 19.991], [5.873, -25.854, 21.415], [5.875, -23.747, 22.884], [7.72, -24.786, 19.991], [4.038, -22.667, 21.461], [4.047, -20.541, 22.894], [5.88, -21.608, 20.003], [2.196, -19.483, 21.466], [2.207, -17.341, 22.876], [4.024, -18.434, 19.996], [0.358, -16.301, 21.437], [0.374, -14.172, 22.875], [2.186, -15.244, 19.966], [-1.482, -13.114, 21.458], [-1.474, -10.995, 22.902], [0.342, -12.046, 19.988], [9.552, -25.857, 21.435], [9.551, -23.74, 22.887], [11.394, -24.78, 20.001], [7.714, -22.666, 21.457], [7.701, -20.541, 22.899], [9.544, -21.596, 20.027], [5.875, -19.481, 21.437], [5.871, -17.346, 22.86], [7.728, -18.436, 19.997], [0.09, -0.005, 16.578], [0.333, -3.473, 16.822], [0.48, -6.904, 16.59], [3.371, -4.942, 16.808], [0.73, -10.492, 16.588], [3.592, -8.417, 16.585], [6.526, -6.432, 16.646], [0.997, -14.032, 16.645], [3.921, -12.044, 16.533], [6.795, -9.917, 16.581], [9.756, -7.962, 16.614], [1.304, -17.486, 16.812], [4.195, -15.561, 16.544], [7.208, -13.492, 16.598], [10.073, -11.488, 16.56], [4.427, -19.042, 16.582], [7.416, -17.019, 16.618], [10.358, -15.015, 16.631], [7.685, -20.459, 16.872], [10.471, -18.555, 16.831], [10.745, -21.943, 16.824], [1.294, -1.923, 14.964], [1.546, -4.884, 14.962], [1.382, -8.603, 15.051], [4.393, -6.351, 14.985], [1.73, -12.31, 15.003], [4.527, -10.128, 15.024], [7.749, -7.9, 15.028], [2.001, -15.909, 14.978], [5.312, -13.853, 15.056], [8.071, -11.38, 15.028], [11.027, -9.512, 15.047], [2.151, -19.104, 14.967], [5.459, -17.41, 15.066], [8.483, -15.297, 15.002], [11.49, -13.209, 14.987], [5.92, -20.628, 15.069], [8.592, -18.85, 15.037], [11.256, -16.942, 15.054], [8.837, -21.921, 15.04], [-1.472, -10.604, 15.028], [-1.134, -13.873, 15.051], [0.083, -15.766, 13.439], [2.281, -3.33, 13.067], [2.484, -6.813, 13.414], [5.489, -4.768, 13.456], [2.693, -10.327, 13.4], [5.653, -8.264, 13.542], [8.65, -6.308, 13.301], [3.065, -13.881, 13.528], [5.959, -11.82, 13.528], [8.881, -9.73, 13.394], [9.879, -23.708, 13.331], [3.364, -17.337, 13.414], [6.304, -15.4, 13.413], [9.195, -13.316, 13.55], [12.035, -11.326, 13.401], [6.567, -18.849, 13.318], [9.388, -16.92, 13.316], [-0.568, -5.389, 13.44], [9.627, -20.318, 13.2], [-0.429, -8.854, 13.313], [-0.158, -12.254, 13.336], [0.0, 0.0, 10.297], [0.263, -3.489, 10.297], [0.525, -6.977, 10.297], [3.415, -5.006, 10.297], [0.788, -10.466, 10.297], [3.678, -8.494, 10.297], [6.568, -6.522, 10.297], [1.051, -13.955, 10.297], [3.941, -11.983, 10.297], [6.831, -10.011, 10.297], [9.721, -8.039, 10.297], [1.314, -17.444, 10.297], [4.204, -15.472, 10.297], [7.094, -13.5, 10.297], [9.984, -11.528, 10.297], [4.466, -18.96, 10.297], [7.356, -16.988, 10.297], [10.246, -15.017, 10.297], [7.619, -20.477, 10.297], [10.509, -18.505, 10.297], [10.772, -21.994, 10.297], [1.138, -1.668, 8.673], [1.401, -5.157, 8.673], [1.664, -8.646, 8.673], [4.554, -6.674, 8.673], [1.927, -12.135, 8.673], [4.817, -10.163, 8.673], [7.706, -8.191, 8.673], [2.189, -15.623, 8.673], [5.079, -13.652, 8.673], [7.969, -11.68, 8.673], [10.859, -9.708, 8.673], [2.452, -19.112, 8.673], [5.342, -17.14, 8.673], [8.232, -15.168, 8.673], [11.122, -13.196, 8.673], [5.605, -20.629, 8.673], [8.495, -18.657, 8.673], [11.385, -16.685, 8.673], [8.757, -22.146, 8.673], [-1.226, -10.618, 8.673], [-0.963, -14.106, 8.673], [0.175, -15.775, 7.04], [2.277, -3.337, 7.04], [2.54, -6.826, 7.04], [5.43, -4.854, 7.04], [2.802, -10.314, 7.04], [5.692, -8.343, 7.04], [8.582, -6.371, 7.04], [3.065, -13.803, 7.04], [5.955, -11.831, 7.04], [8.845, -9.859, 7.04], [9.896, -23.814, 7.04], [3.328, -17.292, 7.04], [6.218, -15.32, 7.04], [9.108, -13.348, 7.04], [11.998, -11.376, 7.04], [6.48, -18.809, 7.04], [9.37, -16.837, 7.04], [-0.613, -5.309, 7.04], [9.633, -20.326, 7.04], [-0.35, -8.798, 7.04], [-0.088, -12.286, 7.04]]}}], "notes_on_the_results": {"notes": ["the contact's top layer has distorted, by up to 0.36 Å, as in a charge density wave that fits this cell or by the sheet's pull, while the slab's bottom was held flat, so the barriers include any change that this makes in the contact", "in the slab's own method the sheet's conduction edge lies at +0.09 eV from the Fermi level, so with 0.1 eV of smearing electrons enter that band and hold the Fermi level there; the electron barrier uses HSE06's edge with its spin–orbit shift, which lies at +0.19 eV from that one"]}, "run_times": ["starting structure from the learned potential PET-MAD (183 atoms): 198 s on 16 vCPUs (AMD EPYC).", "r²SCAN+rVV10 relaxation in our DFT code, 2 runs (183 atoms): 2,488 to 5,762 s each on 60 vCPUs (Intel Xeon).", "r²SCAN+rVV10 single point in our DFT code (183 atoms): 405 s on 60 vCPUs (Intel Xeon).", "r²SCAN+rVV10 single points on the whole and its two parts in our DFT code (183 atoms): 870 s on 60 vCPUs (Intel Xeon).", "single point in r²SCAN+rVV10, in our DFT code (126 atoms): 219 s on 32 vCPUs (AMD EPYC)."]}